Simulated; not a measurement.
{"formula": "Be2SiO4", "space_group": "R-3", "property": "relaxed structure and ground state", "method": {"name": "vdW-DF3-opt2", "program": "VASP 6.6.1", "in_general": "The crystal is relaxed with density functional theory in VASP, a plane-wave PAW code, using vdW-DF3-opt2, a nonlocal van der Waals functional, with spin. DFT starts from a learned potential's guess (PET-MAD or PET-OMat) where that lies near the starting structure, and from the starting structure too where the guess goes far. A few collinear magnetic orders are tried wherever a moment survives, and the relaxation keeps the starting symmetry unless such an order lowers it. All this is at 0 K, for perfectly ordered crystals, without zero-point energy, spin–orbit coupling or a Hubbard U. VASP gives the energies, forces and stresses, and our own optimiser moves the atoms and the cell, with the stress corrected for the finite cutoff."}, "structure": {"cell": {"a": 12.517, "c": 8.28}, "sites": [["Be", "18f", 0.016, 0.2101, 0.4156], ["Be", "18f", 0.0178, 0.2119, 0.0844], ["Si", "18f", 0.0163, 0.2118, 0.7499], ["O", "18f", 0.0004, 0.6675, 0.5834], ["O", "18f", 0.0871, 0.209, 0.5842], ["O", "18f", 0.088, 0.2095, 0.2498], ["O", "18f", 0.0883, 0.2102, 0.9157]], "relaxed_in": "vdW-DF3-opt2", "starting_structure": "a measured one from the Crystallography Open Database", "before_relaxation": {"space_group": "R-3", "cell": {"a": 12.472, "c": 8.251}, "sites": [["Be", "18f", 0.0159, 0.2102, 0.4156], ["Be", "18f", 0.0178, 0.2119, 0.0846], ["Si", "18f", 0.016, 0.2116, 0.7499], ["O", "18f", 0.0001, 0.6672, 0.5834], ["O", "18f", 0.0866, 0.2089, 0.5849], ["O", "18f", 0.0885, 0.2097, 0.2497], ["O", "18f", 0.0878, 0.2101, 0.915]]}}, "values": {"volume_Å3_per_atom": 8.92, "density_g_per_cm3": 2.93, "formation_energy_eV_per_atom": -2.96, "band_gap_eV": 5.78, "least_direct_gap_eV": 5.82, "magnetic_order": "none"}, "measured": ["Measured at an unlisted temperature: a = 12.472 Å and c = 8.251 Å (Downs and Gibbs, American Mineralogist 72, 769, 1987; COD 9001088). The relaxed volume is 1.1% larger. In the measured cell, the relaxed fractional coordinates put every atom within 0.01 Å of its measured place."], "notes_on_the_results": {"notes": ["Relaxed Be₂SiO₄: space group R-3, 42 atoms in the primitive cell, 8.92 Å³ per atom, 2.93 g/cm³", "Neighbours: Be1 and Be2 have 4 O at 1.64 to 1.66 Å [BeO₄ tetrahedron, angles 108 to 114°]. Si has 4 O (3 at 1.64 and 1 at 1.65 Å) [SiO₄ tetrahedron]. O1, O2, O3 and O4 have 1 Si at 1.64 to 1.65 Å and 2 Be at 1.64 to 1.66 Å. The shortest Be–Be distance is 2.74 Å, Be–Si 2.77 Å and Si–Si 3.73 Å.", "Formation energy: −2.960 eV per atom, from hcp Be (space group P6_3/mmc), Si (space group Fd-3m) and O₂ molecules.", "Magnetism: no moments survive from a start with parallel spins.", "Band gap (vdW-DF3-opt2): 5.78 eV, indirect, from a point near k = (0, 0, 0.39) to Γ. At their nearest, the two edges' k-points lie 0.29 Å⁻¹ apart. The least direct gap is 5.82 eV, at Γ. Here k is in the reciprocal axes of the conventional cell."]}, "run_times": {"this_calculation": ["The learned potential PET-MAD, first guess at the structure, which DFT may not use (42 atoms): 22 s on 4 vCPUs (AMD EPYC).", "VASP, vdW-DF3-opt2 single point, 2 runs (42 atoms): 95 s (4×4×4 k-mesh) and 2.8 min (3×3×3 k-mesh, spin-polarised, light settings) on 32 vCPUs.", "The learned potential PET-OMat, finite-difference Hessian to precondition DFT's relaxation (42 atoms): 12 s on 4 vCPUs (Intel Xeon).", "VASP, vdW-DF3-opt2 relaxation (42 atoms, 3×3×3 k-mesh, 3 steps): 3.1 min on 32 vCPUs (AMD EPYC).", "VASP, vdW-DF3-opt2 single point with band energies (42 atoms, 3×3×3 k-mesh, bands at 67 k-points): 4.6 min on 32 vCPUs (Intel Xeon).", "Together these used 6.5 vCPU-hours."]}}